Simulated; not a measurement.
{"formula": "WO3", "space_group": "P2_1/c", "property": "point defect", "of": {"defect": "B on O's site", "site": ["O", "4e", 0.2482, 0.1849, 0.4941]}, "method": {"name": "HSE06 supercell at one k-point, with the atoms relaxed from where r²SCAN left them after a search in PBEsol, and corrected for its size", "program": "VASP 6.6.1, with our DFT code for the band gap and the permittivities, and pydefect 0.10.1 for the correction", "known_error": "This sort of defect wasn't checked systematically, but donors' levels deeper than 0.1 eV were 0.3 eV from measured ones on average, and anion vacancies' 0.5 eV; those tests had no relaxation in the hybrid. This method failed a later check on impurities of many sorts, though it would have passed without the cases in Ge. It missed 11 of 52 measured levels, and we allowed at most a fifth. With each missed one put at a band edge, it was off by 17% of the gap on average, and a guess of mid-gap by 24%. That leaves out 54 more, which it hadn't settled or hadn't been run for. Of the 33 in hosts other than Ge it missed 2, and was off by 9%, against that guess's 24%."}, "notes": ["The remaining notes are on the crystal's structure and ground state.", "The gap in r²SCAN is typically 20 to 30% too narrow, by our tests."], "caution": "Some of these results are doubtful; see the notes after them.", "structure": {"cell": {"a": 5.285, "b": 5.193, "c": 7.742, "beta": 91.37}, "sites": [["W", "4e", 0.2458, 0.2351, 0.2139], ["O", "4e", 0.0395, 0.5372, 0.2827], ["O", "4e", 0.2482, 0.1849, 0.4941], ["O", "4e", 0.4687, 0.5315, 0.7173]], "relaxed_in": "r²SCAN", "starting_structure": "a calculated one from the Materials Project"}, "values": {"stable_charges": null, "transition_levels": null}, "ground_state": {"method": "r²SCAN", "program": "our DFT code", "energy_above_hull_meV_per_atom": 0, "magnetic_order": "none"}, "notes_on_the_results": {"notes": ["Charges from +3 to −3 were calculated, in a supercell of 64 atoms whose images lie 10.4 Å apart. There, at one mean-value k-point, away from Γ, VASP relaxed 127 defect structures with PBEsol, and then, with r²SCAN, the best at each charge that the defect held. A relaxation stops, often at its first step in the second functional, once it is predicted to gain under 4 meV more in the first or 8 meV in the second, and that gain is counted. One that runs out of steps may have up to 50 meV left. The size correction (after Kumagai and Oba) uses a static permittivity of 10 to 60 by axis. Each of three sites of O had its own search through the charges. The numbers here are for the site O2, on which the defect costs least in r²SCAN, to within 0.05 eV, at a charge of +3.", "The defect's levels aren't settled, since at a charge of +3 the whole cell rearranged. Started from the same rearrangement, the perfect supercell gains nothing that matters in PBEsol, so the rearrangement is the defect's own, and reaches too far for this cell. The study goes on without counting those runs of the defect, so none of the numbers below is settled.", "VASP then relaxed the perfect cell and three of the defect's structures in HSE06, on the same lattice. The perfect cell's atoms moved by up to 0.05 Å, which gained 0.16 eV, and the defect's structures were given the same moves beforehand. The valence-band top is the perfect cell's highest level, moved by r²SCAN's step from its k-point to the true top. The gap of 3.08 eV is HSE06's by our DFT code on r²SCAN's structure, less the 0.01 eV by which relaxing narrowed it at the cell's k-point. These values leave out spin–orbit coupling, which narrows the ground state's gap by 0.02 eV.", "As the Fermi level rises through the gap, the defect's charge goes from +3 to +2, then +1, then 0. (+3/+2) lies 2.78 eV above the valence-band top and 0.30 eV below the conduction-band bottom. (+2/+1) isn't settled: at a charge of +1, a further electron may well be held like the one before it, but this method can't show by how much. (+1/0) isn't settled: at a charge of +1, a further electron may well be held like the one before it, but this method can't show by how much. It isn't known whether the defect can turn negative.", "Counting from the valence-band top, the study from r²SCAN's energies, in HSE06's gap of 3.09 eV on r²SCAN's structure, has (+3/+2) shallow, about 0.14 eV from the conduction-band bottom by a hydrogen-like model; (+2/+1) shallow, about 0.064 eV from the conduction-band bottom by a hydrogen-like model; (+1/0) shallow, about 0.016 eV from the conduction-band bottom by a hydrogen-like model.", "At a charge of +2, with one unpaired electron and 81% of the atoms' spin on seven W, it has 2 O at 1.34 Å, where O had 1 W at 1.74 Å (of which 1 W is now 2.22 Å away), and lies 1.5 Å off the site, and one O atom has moved 0.8 Å towards the defect's site. At a charge of +3, it has 2 O at 1.35 Å, where O had 1 W at 1.74 Å (of which 1 W is now 2.22 Å away), and lies 1.5 Å off the site, and one O atom has moved 0.8 Å towards the defect's site.", "The defect's own relaxation in HSE06 gained 0.09 eV at +3, 0.31 eV at +2 and 0.05 eV at −1. At a charge of +2 a carrier has a wide orbital, which in so small a cell gains up to 0.15 eV too much by exchange with itself, so it may be bound that much less.", "At a charge of +2 the defect can capture a hole from the valence-band top, which frees 2.78 eV. Its luminescence isn't settled, since its levels aren't, so these numbers are only for information. The atoms then move, by 3.4 amu^½ Å in mass-weighted distance, and give 0.48 eV to phonons, so the emission peaks at 2.30 eV. Of that relaxation, 0.26 eV is the correction for the cell's size, mostly for the ions' polarisation beyond it. The motion and its forces are only those within the cell. By the forces that set off that motion, the phonons' mean energy is 51 meV, and so the Huang–Rhys factor is 9.4. That makes the band 0.37 eV wide at half its height in the cold, and 0.42 eV at 300 K. The two states' parabolas cross 2.8 eV up, which is the classical barrier to capture without light. Any error in HSE06's gap passes into these energies.", "At a charge of +3, +1 and −1 at least one starting structure didn't settle, or rearranged the whole cell, and is left out.", "The levels on the other sites are only for information, and are from r²SCAN's energies, counted from HSE06's valence-band top. On O1 it costs 0.29 eV more in mid-gap, and has (+3/+2) shallow, about 0.14 eV from the conduction-band bottom by a hydrogen-like model; (+2/+1) shallow, about 0.064 eV from the conduction-band bottom by a hydrogen-like model; (+1/0) shallow, about 0.016 eV from the conduction-band bottom by a hydrogen-like model. On O3 it costs 2.20 eV more in mid-gap, and has (+2/+1) not settled; (+1/0) not settled, though that isn't settled. On O3 the levels aren't settled, since at a charge of +3 the whole cell rearranged. Started from the same rearrangement, the perfect supercell gains nothing that matters in PBEsol, so the rearrangement is the defect's own, and reaches too far for this cell. So a lower state on another site may have been missed.", "No charge more positive than +3 was calculated, though it may reach one, so a level may be missing. Only the nearest neighbours are listed, so longer bonds may be left out. An element's sites are numbered in the order in which the structure lists them.", "No functional gave this defect settled charges or levels, so there are none to compare."]}, "run_times": {"this_property": ["Our DFT code, r²SCAN single point (16 atoms, 48 k-points): 5 s on 4 vCPUs (AMD EPYC).", "Our DFT code, HSE06 single point with band energies (16 atoms, 48 k-points, bands at 4 k-points): 72 s on 16 vCPUs (Intel Xeon).", "Our DFT code, r²SCAN single point with band energies (16 atoms, 96 k-points, bands at 4 k-points): 7 s on 4 vCPUs (AMD EPYC).", "Our DFT code, r²SCAN DFPT Γ-point phonons, permittivity and Born charges with their ground state (16 atoms, 72 k-points, further k-points of its own for the field's response): 84 s on 16 vCPUs (Intel Xeon).", "pydefect, finite-size charge corrections, 139 runs: 1 to 3 s each on 4 vCPUs, summing to 4.9 min.", "Its runs, timed or not, include those on the perfect crystal, and the semilocal search for the defect's structures."]}}